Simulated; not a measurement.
{"material": "amorphous Sc₂O₃ on Ge", "family": "amorphous insulators on silicon, germanium and other cubic channels", "design": {"channel": "Ge", "host": "Sc", "guest": null, "share": 0.4, "nitrogen": 0}, "what": "one periodic stack of amorphous Sc₂O₃ and Ge(001), with two interfaces", "formula": "Sc52Ge88O94", "method": "A stack is periodic, with two abrupt interfaces on Ge(001), and has no native oxide, interlayer, hydrogen or fixed charge. The insulator has just enough extra anions to take the electrons of the faces' cut bonds. The insulator was melted and quenched between the faces by the learned potential PET-MAD, with every mass set to 25 u, under restraints that keep the channel whole, its back bonds free of anions, the anions apart and the film unpolarised. Then r²SCAN relaxed it for up to about eight steps at one k-point, with the channel's inner planes held, and lined up the two sides by the potentials at their atoms. The insulator's edges are medians over 6 cells of the glass alone, which PET-MAD quenched and r²SCAN relaxed. They are from PBE0 with 1/ε∞ of exact exchange, in one snapshot of PET-MAD's zero-point and 300 K vibrations. The channel's edges are HSE06's at r²SCAN's lattice, with the valence edge raised as spin–orbit coupling raises r²SCAN's. The code is our DFT code, but for the channel's lattice and spin–orbit shift and the glass's ε∞, which are VASP's.", "check_against_measurements": {"summary": "This method failed its check, against internal photoemission from one group on 12 channels and photoemission from seven groups on silicon. Between channels, a change in the insulator's conduction edge over the channel's valence edge was 0.68 eV off (root mean square), where 0.5 was allowed and predicting no change gives 0.70. A change of insulator was 0.69 eV off for electrons, against 0.64, and 0.87 for holes, against 0.92. Without silica, both were about twice as far off as predicting no change. Against internal photoemission, the conduction edges of insulators other than silica lay 0.5 eV too low on silicon, on average, and 0.5 eV too high on germanium. Barriers for holes were 0.7 eV too high on average, and Al₂O₃'s and HfO₂'s on silicon 0.9 to 2.3 eV too high. Nine of the alloy channels weren't compared, SiGe among them. The channel's gap, which the barrier for electrons subtracts, is unchecked, as are the density, the permittivity and the bonds.", "properties": {}}, "caveats": ["The potential feels no long-range field, and it sets where the ions near the interface end up, and so the interface's dipole. Melting eight pairs again in r²SCAN moved their mean barriers by up to 0.7 eV, and the standard errors leave that out.", "A stack has a gap if r²SCAN gives it over 0.3 eV at its one k-point. The others are averaged in, and the mean is unsound if they are the majority.", "By our own rule, a cell is partly crystallised if its cations' strongest Bragg peak is over half a perfect crystal's. Glassy ones have 0.15 to 0.4 of it, and some lie between.", "The hybrid's gaps of these glasses can miss those of real films by about 2 eV either way. Silica's is 9.9 eV against a measured 8.9 (Afanas'ev and Stesmans, 2000)."], "this_stack": {"electron_barrier_ev": 2.716, "hole_barrier_ev": 2.443, "r2scan_gap_at_one_k_point_ev": 0.361}, "mean_of_all_stacks": {"electron_barrier_ev": 2.438, "hole_barrier_ev": 2.721, "percent_with_a_gap": 90.0}, "partly_crystallised": false, "strongest_bragg_peak_of_the_cations": 0.298, "mean_atom_of_the_channel_faces": {"bonds_to_insulator_anions": 2.0, "bonds_to_insulator_cations": 0.0, "bonds_along_the_face": 0.0, "share_with_under_four_bonds": 0.062}, "largest_force_left_ev_angstrom": 0.06, "quench_ps": 14.4, "structure_from_learned_potential": {"lattice_angstrom": [[11.361, 0.0, 0.0], [0.0, 11.361, 0.0], [0.0, 0.0, 31.409]], "sites_fractional": [["Ge", 0.033, 0.026, 0.4507], ["Ge", 0.2591, 0.2457, 0.4432], ["Ge", 0.0497, 0.5107, 0.4534], ["Ge", 0.2343, 0.7436, 0.4535], ["Ge", 0.5218, 0.0231, 0.4556], ["Ge", 0.736, 0.238, 0.4553], ["Ge", 0.5206, 0.5186, 0.4702], ["Ge", 0.7474, 0.7244, 0.4577], ["Ge", 0.1439, 0.3858, 0.4008], ["Ge", 0.3908, 0.1199, 0.4035], ["Ge", 0.1294, 0.8764, 0.4056], ["Ge", 0.3905, 0.6255, 0.4138], ["Ge", 0.6232, 0.3881, 0.4127], ["Ge", 0.8752, 0.128, 0.4093], ["Ge", 0.6344, 0.8723, 0.4127], ["Ge", 0.8833, 0.6118, 0.4114], ["Ge", 0.0025, 0.2541, 0.3631], ["Ge", 0.2538, 0.0014, 0.361], ["Ge", 0.9973, 0.7487, 0.364], ["Ge", 0.2663, 0.5151, 0.3608], ["Ge", 0.5087, 0.2583, 0.3628], ["Ge", 0.7528, 0.9997, 0.3642], ["Ge", 0.5032, 0.7551, 0.3653], ["Ge", 0.7528, 0.4983, 0.3638], ["Ge", 0.125, 0.125, 0.3165], ["Ge", 0.375, 0.375, 0.3165], ["Ge", 0.125, 0.625, 0.3165], ["Ge", 0.375, 0.875, 0.3165], ["Ge", 0.625, 0.125, 0.3165], ["Ge", 0.875, 0.375, 0.3165], ["Ge", 0.625, 0.625, 0.3165], ["Ge", 0.875, 0.875, 0.3165], ["Ge", 0.0, 0.0, 0.2713], ["Ge", 0.25, 0.25, 0.2713], ["Ge", 0.0, 0.5, 0.2713], ["Ge", 0.25, 0.75, 0.2713], ["Ge", 0.5, 0.0, 0.2713], ["Ge", 0.75, 0.25, 0.2713], ["Ge", 0.5, 0.5, 0.2713], ["Ge", 0.75, 0.75, 0.2713], ["Ge", 0.125, 0.375, 0.2261], ["Ge", 0.375, 0.125, 0.2261], ["Ge", 0.125, 0.875, 0.2261], ["Ge", 0.375, 0.625, 0.2261], ["Ge", 0.625, 0.375, 0.2261], ["Ge", 0.875, 0.125, 0.2261], ["Ge", 0.625, 0.875, 0.2261], ["Ge", 0.875, 0.625, 0.2261], ["Ge", 0.0, 0.25, 0.1809], ["Ge", 0.25, 0.0, 0.1809], ["Ge", 0.0, 0.75, 0.1809], ["Ge", 0.25, 0.5, 0.1809], ["Ge", 0.5, 0.25, 0.1809], ["Ge", 0.75, 0.0, 0.1809], ["Ge", 0.5, 0.75, 0.1809], ["Ge", 0.75, 0.5, 0.1809], ["Ge", 0.125, 0.125, 0.1356], ["Ge", 0.375, 0.375, 0.1356], ["Ge", 0.125, 0.625, 0.1356], ["Ge", 0.375, 0.875, 0.1356], ["Ge", 0.625, 0.125, 0.1356], ["Ge", 0.875, 0.375, 0.1356], ["Ge", 0.625, 0.625, 0.1356], ["Ge", 0.875, 0.875, 0.1356], ["Ge", 0.002, 0.9957, 0.087], ["Ge", 0.257, 0.2448, 0.0899], ["Ge", 0.0012, 0.5016, 0.0912], ["Ge", 0.2592, 0.7387, 0.0907], ["Ge", 0.5051, 0.9991, 0.0906], ["Ge", 0.7512, 0.2477, 0.0868], ["Ge", 0.5052, 0.4958, 0.0856], ["Ge", 0.7553, 0.7483, 0.0878], ["Ge", 0.1361, 0.3828, 0.0493], ["Ge", 0.3991, 0.1363, 0.0444], ["Ge", 0.1349, 0.8589, 0.0461], ["Ge", 0.3863, 0.6275, 0.0394], ["Ge", 0.6283, 0.37, 0.0362], ["Ge", 0.8762, 0.1214, 0.0392], ["Ge", 0.6327, 0.8788, 0.0438], ["Ge", 0.8852, 0.6249, 0.0423], ["Ge", 0.9972, 0.2761, 0.0052], ["Ge", 0.2943, 0.968, 0.013], ["Ge", 0.0374, 0.7188, 0.9963], ["Ge", 0.2459, 0.5082, 0.9967], ["Ge", 0.5238, 0.2423, 0.9781], ["Ge", 0.7272, 0.0165, 0.9917], ["Ge", 0.5065, 0.7684, 0.9945], ["Ge", 0.7849, 0.4852, 0.9928], ["O", 0.2066, 0.5485, 0.7766], ["Sc", 0.106, 0.399, 0.7378], ["Sc", 0.8659, 0.5558, 0.7319], ["O", 0.2326, 0.0116, 0.9647], ["Sc", 0.1657, 0.9247, 0.5494], ["Sc", 0.4239, 0.3795, 0.8976], ["Sc", 0.07, 0.8235, 0.6421], ["O", 0.5592, 0.7171, 0.6501], ["O", 0.8972, 0.1973, 0.8103], ["O", 0.0455, 0.5399, 0.7063], ["O", 0.0976, 0.2479, 0.963], ["O", 0.6101, 0.7476, 0.8409], ["Sc", 0.0525, 0.436, 0.5606], ["O", 0.2669, 0.0513, 0.8831], ["O", 0.4626, 0.0661, 0.5944], ["O", 0.2206, 0.6894, 0.6672], ["Sc", 0.8206, 0.2241, 0.5636], ["O", 0.9995, 0.6609, 0.6322], ["Sc", 0.391, 0.028, 0.9266], ["O", 0.7308, 0.8245, 0.7191], ["O", 0.7556, 0.9496, 0.9423], ["Sc", 0.6724, 0.0712, 0.8932], ["Sc", 0.1991, 0.93, 0.8397], ["Sc", 0.597, 0.324, 0.6095], ["O", 0.3555, 0.839, 0.8362], ["O", 0.6336, 0.3315, 0.7808], ["Sc", 0.5868, 0.6842, 0.5862], ["Sc", 0.9142, 0.8698, 0.7297], ["Sc", 0.0904, 0.471, 0.8293], ["Sc", 0.8954, 0.304, 0.6647], ["O", 0.9549, 0.706, 0.7538], ["O", 0.1239, 0.6421, 0.4706], ["O", 0.9704, 0.0556, 0.9247], ["O", 0.7212, 0.0826, 0.7411], ["O", 0.7656, 0.2284, 0.897], ["O", 0.8306, 0.7784, 0.4996], ["Sc", 0.3849, 0.4925, 0.5736], ["O", 0.996, 0.4259, 0.6296], ["O", 0.4387, 0.3281, 0.5708], ["O", 0.4067, 0.888, 0.9798], ["O", 0.7158, 0.5877, 0.7701], ["O", 0.3148, 0.7563, 0.7424], ["Sc", 0.1403, 0.3692, 0.916], ["Sc", 0.5192, 0.2069, 0.7969], ["O", 0.2033, 0.0645, 0.7999], ["O", 0.5793, 0.8507, 0.5638], ["O", 0.9318, 0.5637, 0.5567], ["O", 0.5697, 0.7157, 0.948], ["O", 0.0381, 0.8911, 0.8626], ["Sc", 0.2516, 0.2282, 0.8351], ["O", 0.8068, 0.2695, 0.5022], ["O", 0.6192, 0.1158, 0.9668], ["O", 0.7673, 0.7028, 0.5967], ["Sc", 0.6645, 0.2505, 0.714], ["Sc", 0.904, 0.736, 0.555], ["Sc", 0.4167, 0.8346, 0.5385], ["O", 0.5657, 0.5038, 0.8779], ["Sc", 0.6294, 0.0129, 0.5863], ["Sc", 0.5968, 0.9784, 0.7175], ["O", 0.2357, 0.0957, 0.5568], ["O", 0.7501, 0.1951, 0.6632], ["O", 0.7763, 0.5366, 0.9368], ["O", 0.4031, 0.2009, 0.9433], ["Sc", 0.1228, 0.1864, 0.5209], ["Sc", 0.9184, 0.1683, 0.8756], ["Sc", 0.982, 0.7713, 0.8193], ["O", 0.4445, 0.5654, 0.7977], ["Sc", 0.8244, 0.3501, 0.7911], ["O", 0.8106, 0.3705, 0.7227], ["O", 0.4477, 0.5714, 0.7065], ["O", 0.2919, 0.4391, 0.949], ["O", 0.9778, 0.7601, 0.9467], ["Sc", 0.6573, 0.6719, 0.8964], ["O", 0.9666, 0.1635, 0.6374], ["O", 0.5533, 0.8832, 0.77], ["O", 0.3086, 0.8713, 0.5841], ["O", 0.5635, 0.3534, 0.6754], ["O", 0.009, 0.2645, 0.5573], ["O", 0.7622, 0.4383, 0.8418], ["O", 0.451, 0.0049, 0.5051], ["Sc", 0.0692, 0.1476, 0.765], ["O", 0.1247, 0.5972, 0.9747], ["O", 0.0382, 0.8354, 0.5755], ["O", 0.0652, 0.4184, 0.4967], ["O", 0.4373, 0.6552, 0.5519], ["O", 0.8088, 0.0469, 0.5824], ["O", 0.6156, 0.0712, 0.8267], ["O", 0.2903, 0.2589, 0.4981], ["Sc", 0.8009, 0.0399, 0.7965], ["O", 0.5684, 0.3486, 0.9378], ["Sc", 0.9026, 0.8984, 0.9064], ["O", 0.8212, 0.0178, 0.8634], ["O", 0.5061, 0.1404, 0.7278], ["O", 0.9624, 0.4596, 0.7824], ["Sc", 0.6079, 0.5015, 0.812], ["O", 0.6321, 0.6338, 0.4795], ["O", 0.9562, 0.0187, 0.7575], ["O", 0.0988, 0.854, 0.7102], ["O", 0.4349, 0.2547, 0.8527], ["O", 0.2588, 0.3869, 0.7055], ["O", 0.1017, 0.2194, 0.8784], ["O", 0.0326, 0.2558, 0.7111], ["Sc", 0.3877, 0.7308, 0.684], ["Sc", 0.1259, 0.5462, 0.6459], ["Sc", 0.403, 0.1663, 0.547], ["O", 0.1239, 0.1595, 0.4518], ["O", 0.894, 0.3745, 0.9799], ["Sc", 0.1312, 0.1009, 0.9265], ["O", 0.5472, 0.5096, 0.609], ["O", 0.0493, 0.016, 0.5068], ["O", 0.7769, 0.375, 0.6065], ["O", 0.2611, 0.8265, 0.5004], ["Sc", 0.6875, 0.7631, 0.7787], ["O", 0.5268, 0.9677, 0.8952], ["O", 0.2488, 0.398, 0.8658], ["O", 0.9012, 0.8808, 0.6629], ["Sc", 0.1306, 0.6869, 0.7341], ["O", 0.2113, 0.4926, 0.589], ["O", 0.0065, 0.4453, 0.8903], ["O", 0.769, 0.5899, 0.6754], ["O", 0.0458, 0.6335, 0.8506], ["Sc", 0.3512, 0.2228, 0.7082], ["O", 0.2082, 0.1042, 0.7205], ["O", 0.2992, 0.1766, 0.6494], ["Sc", 0.1285, 0.1458, 0.6619], ["Sc", 0.9486, 0.614, 0.9042], ["Sc", 0.363, 0.4683, 0.751], ["Sc", 0.319, 0.6955, 0.8013], ["Sc", 0.5881, 0.5334, 0.6727], ["O", 0.3786, 0.9186, 0.6861], ["O", 0.6668, 0.9568, 0.6494], ["Sc", 0.7348, 0.7844, 0.6578], ["O", 0.1346, 0.3035, 0.7939], ["O", 0.6422, 0.1948, 0.5701], ["O", 0.6226, 0.1355, 0.4702], ["Sc", 0.8367, 0.0453, 0.6435], ["O", 0.1503, 0.7988, 0.7941], ["O", 0.8277, 0.8589, 0.7953], ["O", 0.3786, 0.2968, 0.7708], ["Sc", 0.3313, 0.0037, 0.6293], ["Sc", 0.8594, 0.5432, 0.6169], ["Sc", 0.5208, 0.9019, 0.8346], ["O", 0.1523, 0.9847, 0.6373], ["Sc", 0.7112, 0.3954, 0.9], ["Sc", 0.2441, 0.9311, 0.7331], ["O", 0.8308, 0.7285, 0.8821]]}, "structure_after_r2scan": {"lattice_angstrom": [[11.361, 0.0, 0.0], [0.0, 11.361, 0.0], [0.0, 0.0, 31.409]], "sites_fractional": [["Ge", 0.0191, 0.0297, 0.4491], ["Ge", 0.2477, 0.2417, 0.4435], ["Ge", 0.0451, 0.5032, 0.4559], ["Ge", 0.2212, 0.7425, 0.4534], ["Ge", 0.5109, 0.0228, 0.4566], ["Ge", 0.7226, 0.239, 0.4535], ["Ge", 0.5142, 0.5195, 0.4735], ["Ge", 0.7407, 0.7241, 0.4603], ["Ge", 0.1382, 0.3842, 0.4009], ["Ge", 0.3828, 0.1194, 0.4036], ["Ge", 0.1177, 0.8759, 0.4047], ["Ge", 0.385, 0.6254, 0.4138], ["Ge", 0.6116, 0.3901, 0.4108], ["Ge", 0.866, 0.1314, 0.4067], ["Ge", 0.6274, 0.8708, 0.4139], ["Ge", 0.8771, 0.6097, 0.4135], ["Ge", 0.0003, 0.2531, 0.3626], ["Ge", 0.2493, 0.998, 0.3615], ["Ge", 0.9916, 0.743, 0.3641], ["Ge", 0.2628, 0.5134, 0.3616], ["Ge", 0.5044, 0.255, 0.3626], ["Ge", 0.7469, 0.9965, 0.3642], ["Ge", 0.5002, 0.7526, 0.3654], ["Ge", 0.7497, 0.4962, 0.3642], ["Ge", 0.125, 0.125, 0.3165], ["Ge", 0.375, 0.375, 0.3165], ["Ge", 0.125, 0.625, 0.3165], ["Ge", 0.375, 0.875, 0.3165], ["Ge", 0.625, 0.125, 0.3165], ["Ge", 0.875, 0.375, 0.3165], ["Ge", 0.625, 0.625, 0.3165], ["Ge", 0.875, 0.875, 0.3165], ["Ge", 0.0, 0.0, 0.2713], ["Ge", 0.25, 0.25, 0.2713], ["Ge", 0.0, 0.5, 0.2713], ["Ge", 0.25, 0.75, 0.2713], ["Ge", 0.5, 0.0, 0.2713], ["Ge", 0.75, 0.25, 0.2713], ["Ge", 0.5, 0.5, 0.2713], ["Ge", 0.75, 0.75, 0.2713], ["Ge", 0.125, 0.375, 0.2261], ["Ge", 0.375, 0.125, 0.2261], ["Ge", 0.125, 0.875, 0.2261], ["Ge", 0.375, 0.625, 0.2261], ["Ge", 0.625, 0.375, 0.2261], ["Ge", 0.875, 0.125, 0.2261], ["Ge", 0.625, 0.875, 0.2261], ["Ge", 0.875, 0.625, 0.2261], ["Ge", 0.0, 0.25, 0.1809], ["Ge", 0.25, 0.0, 0.1809], ["Ge", 0.0, 0.75, 0.1809], ["Ge", 0.25, 0.5, 0.1809], ["Ge", 0.5, 0.25, 0.1809], ["Ge", 0.75, 0.0, 0.1809], ["Ge", 0.5, 0.75, 0.1809], ["Ge", 0.75, 0.5, 0.1809], ["Ge", 0.125, 0.125, 0.1356], ["Ge", 0.375, 0.375, 0.1356], ["Ge", 0.125, 0.625, 0.1356], ["Ge", 0.375, 0.875, 0.1356], ["Ge", 0.625, 0.125, 0.1356], ["Ge", 0.875, 0.375, 0.1356], ["Ge", 0.625, 0.625, 0.1356], ["Ge", 0.875, 0.875, 0.1356], ["Ge", 0.9965, 0.9981, 0.0882], ["Ge", 0.2531, 0.2485, 0.0912], ["Ge", 0.997, 0.5054, 0.0917], ["Ge", 0.2535, 0.7412, 0.0913], ["Ge", 0.4993, 0.0041, 0.0913], ["Ge", 0.7464, 0.2505, 0.087], ["Ge", 0.5029, 0.4968, 0.0866], ["Ge", 0.7503, 0.7525, 0.0887], ["Ge", 0.1301, 0.3835, 0.0505], ["Ge", 0.3885, 0.1389, 0.0448], ["Ge", 0.1222, 0.8584, 0.0477], ["Ge", 0.3778, 0.6259, 0.0411], ["Ge", 0.6169, 0.3673, 0.0359], ["Ge", 0.8697, 0.1221, 0.0399], ["Ge", 0.6237, 0.8822, 0.0449], ["Ge", 0.8752, 0.6264, 0.0429], ["Ge", 0.9896, 0.2784, 0.0079], ["Ge", 0.2747, 0.9754, 0.0167], ["Ge", 0.0229, 0.7213, 0.9968], ["Ge", 0.2335, 0.5109, 0.9984], ["Ge", 0.5025, 0.2388, 0.9784], ["Ge", 0.7149, 0.0227, 0.9938], ["Ge", 0.4896, 0.7732, 0.9984], ["Ge", 0.7745, 0.4822, 0.9955], ["O", 0.1735, 0.5577, 0.7761], ["Sc", 0.07, 0.4103, 0.7389], ["Sc", 0.8281, 0.5628, 0.7322], ["O", 0.2044, 0.0111, 0.9694], ["Sc", 0.1383, 0.9304, 0.5458], ["Sc", 0.3957, 0.4045, 0.8975], ["Sc", 0.0326, 0.828, 0.6425], ["O", 0.5248, 0.719, 0.6491], ["O", 0.8684, 0.2068, 0.8115], ["O", 0.0101, 0.5518, 0.7061], ["O", 0.0866, 0.2531, 0.965], ["O", 0.576, 0.7533, 0.8401], ["Sc", 0.0196, 0.4337, 0.5634], ["O", 0.2376, 0.03, 0.8881], ["O", 0.4344, 0.0774, 0.5947], ["O", 0.1852, 0.7035, 0.6621], ["Sc", 0.784, 0.2319, 0.562], ["O", 0.9609, 0.6689, 0.6276], ["Sc", 0.3649, 0.0088, 0.9292], ["O", 0.692, 0.8283, 0.7182], ["O", 0.7365, 0.9532, 0.9449], ["Sc", 0.6475, 0.0775, 0.8955], ["Sc", 0.1661, 0.9398, 0.8387], ["Sc", 0.5622, 0.3294, 0.6095], ["O", 0.3258, 0.8515, 0.8331], ["O", 0.6003, 0.3418, 0.7824], ["Sc", 0.5559, 0.6847, 0.5856], ["Sc", 0.8737, 0.8788, 0.73], ["Sc", 0.0564, 0.4845, 0.8306], ["Sc", 0.8654, 0.3054, 0.6674], ["O", 0.9111, 0.7133, 0.7559], ["O", 0.1236, 0.6321, 0.4722], ["O", 0.9497, 0.0634, 0.9258], ["O", 0.6909, 0.0847, 0.7406], ["O", 0.741, 0.2377, 0.8979], ["O", 0.8206, 0.7789, 0.5026], ["Sc", 0.3489, 0.4989, 0.5757], ["O", 0.9593, 0.4305, 0.6311], ["O", 0.402, 0.3351, 0.5727], ["O", 0.3862, 0.8901, 0.985], ["O", 0.6779, 0.5936, 0.7694], ["O", 0.2713, 0.7723, 0.7379], ["Sc", 0.1135, 0.3776, 0.9171], ["Sc", 0.4883, 0.2174, 0.7997], ["O", 0.1592, 0.0939, 0.8095], ["O", 0.5479, 0.8527, 0.5655], ["O", 0.9003, 0.5596, 0.5563], ["O", 0.5422, 0.7223, 0.9502], ["O", 0.0045, 0.8994, 0.8618], ["Sc", 0.224, 0.2547, 0.8329], ["O", 0.7886, 0.279, 0.5003], ["O", 0.6167, 0.1286, 0.9692], ["O", 0.7346, 0.7025, 0.5961], ["Sc", 0.6318, 0.2568, 0.7149], ["Sc", 0.8843, 0.7339, 0.5601], ["Sc", 0.3884, 0.8386, 0.5393], ["O", 0.5342, 0.5177, 0.88], ["Sc", 0.597, 0.0179, 0.5849], ["Sc", 0.5609, 0.9845, 0.7172], ["O", 0.2062, 0.1008, 0.5573], ["O", 0.7161, 0.2033, 0.6628], ["O", 0.7552, 0.532, 0.9403], ["O", 0.389, 0.1743, 0.9472], ["Sc", 0.0957, 0.1955, 0.521], ["Sc", 0.8954, 0.176, 0.8773], ["Sc", 0.9446, 0.7805, 0.8198], ["O", 0.4107, 0.5754, 0.7975], ["Sc", 0.791, 0.3598, 0.793], ["O", 0.7773, 0.374, 0.724], ["O", 0.4076, 0.5779, 0.7062], ["O", 0.2729, 0.4424, 0.9498], ["O", 0.9605, 0.7593, 0.9472], ["Sc", 0.6231, 0.6865, 0.8963], ["O", 0.9372, 0.1612, 0.6419], ["O", 0.5204, 0.8929, 0.7703], ["O", 0.2757, 0.881, 0.5832], ["O", 0.5328, 0.3604, 0.6757], ["O", 0.977, 0.2626, 0.5589], ["O", 0.7285, 0.4503, 0.8438], ["O", 0.4385, 0.0084, 0.506], ["Sc", 0.0337, 0.1568, 0.77], ["O", 0.1154, 0.6028, 0.9779], ["O", 0.0122, 0.8516, 0.5771], ["O", 0.0572, 0.4095, 0.4995], ["O", 0.4052, 0.6587, 0.5509], ["O", 0.7727, 0.0591, 0.5823], ["O", 0.587, 0.083, 0.8287], ["O", 0.2749, 0.2587, 0.498], ["Sc", 0.7683, 0.049, 0.7979], ["O", 0.5328, 0.3521, 0.939], ["Sc", 0.8796, 0.9058, 0.908], ["O", 0.7948, 0.0268, 0.8655], ["O", 0.4752, 0.1509, 0.7305], ["O", 0.9253, 0.4708, 0.7825], ["Sc", 0.5741, 0.5129, 0.813], ["O", 0.6252, 0.633, 0.4814], ["O", 0.9264, 0.0229, 0.7601], ["O", 0.0473, 0.8484, 0.7102], ["O", 0.4067, 0.2746, 0.855], ["O", 0.2252, 0.3884, 0.7086], ["O", 0.0836, 0.2291, 0.8813], ["O", 0.0004, 0.2633, 0.7132], ["Sc", 0.3535, 0.7352, 0.6813], ["Sc", 0.0878, 0.5585, 0.6457], ["Sc", 0.3822, 0.1765, 0.5464], ["O", 0.1124, 0.159, 0.451], ["O", 0.89, 0.3799, 0.9831], ["Sc", 0.1138, 0.1051, 0.928], ["O", 0.5122, 0.5133, 0.6093], ["O", 0.0229, 0.0237, 0.505], ["O", 0.7401, 0.3785, 0.6034], ["O", 0.2388, 0.8326, 0.499], ["Sc", 0.6513, 0.7706, 0.7781], ["O", 0.5076, 0.9646, 0.8967], ["O", 0.2163, 0.42, 0.8661], ["O", 0.8622, 0.8863, 0.6617], ["Sc", 0.0879, 0.6949, 0.738], ["O", 0.1763, 0.4962, 0.5912], ["O", 0.9773, 0.4515, 0.8915], ["O", 0.7335, 0.5916, 0.6747], ["O", 0.998, 0.6407, 0.8512], ["Sc", 0.3175, 0.2272, 0.7124], ["O", 0.1767, 0.1101, 0.7262], ["O", 0.2661, 0.1815, 0.6529], ["Sc", 0.0971, 0.1554, 0.6676], ["Sc", 0.9109, 0.6178, 0.9056], ["Sc", 0.3268, 0.4755, 0.7528], ["Sc", 0.2882, 0.713, 0.7973], ["Sc", 0.5517, 0.5395, 0.6734], ["O", 0.3602, 0.9244, 0.681], ["O", 0.6322, 0.9631, 0.6483], ["Sc", 0.6987, 0.7915, 0.6567], ["O", 0.0974, 0.3227, 0.7953], ["O", 0.603, 0.2041, 0.5661], ["O", 0.6174, 0.1309, 0.4687], ["Sc", 0.7996, 0.0517, 0.6437], ["O", 0.1149, 0.7938, 0.7968], ["O", 0.7875, 0.8695, 0.796], ["O", 0.3399, 0.3012, 0.7753], ["Sc", 0.302, 0.0151, 0.6271], ["Sc", 0.8187, 0.5409, 0.6162], ["Sc", 0.4907, 0.9113, 0.8348], ["O", 0.1343, 0.9829, 0.6529], ["Sc", 0.6786, 0.4016, 0.9018], ["Sc", 0.2022, 0.9363, 0.714], ["O", 0.7937, 0.7383, 0.8862]]}, "definitions": "The barrier for holes is the channel's valence edge less the insulator's, and that for electrons is the insulator's conduction edge less the channel's. By our own rule, the glass's valence edge passes over one filled level for every 20 anions, which in oxides usually puts it 0.2 to 0.7 eV under the highest, and with nitrogen can put it further. Its conduction edge passes over up to as many empty levels that are spread over fewer than ten atoms.", "run_times": ["r²SCAN and HSE06 on the channel's crystal in our DFT code (8 atoms): 44 s on 16 vCPUs (Intel Xeon).", "melt, quench and vibrations of the glass with PET-MAD, 6 runs (105 atoms): 959 to 2,937 s each on 4 vCPUs (AMD EPYC, Intel Xeon).", "r²SCAN relaxation of the glass in our DFT code, 6 runs (105 atoms): 75 to 466 s each on 16 vCPUs (AMD EPYC, Intel Xeon).", "levels of the glass in our DFT code, once with HSE06 and twice with dielectric-dependent PBE0, 6 runs (105 atoms): 253 to 497 s each on 16 vCPUs (AMD EPYC).", "melt and quench of the insulator on the channel with PET-MAD, 10 runs (234 atoms): 575 to 1,744 s each on 16 vCPUs (AMD EPYC, Intel Xeon).", "r²SCAN relaxation of the stack in our DFT code, 10 runs (234 atoms): 236 to 399 s each on 16 vCPUs (AMD EPYC, Intel Xeon)."]}